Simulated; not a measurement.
{"formula": "VCoRhCu", "space_group": "F-43m", "property": "magnetic ground state among collinear orders", "method": {"name": "r²SCAN", "program": "dft", "known_error": "On metals of V to Ni other than oxides and halides in our tests, it told rightly whether a magnet has a net moment or is an antiferromagnet in 82 of 96, made strong magnets' net moments 14% too large on average, and gave moments to 13 of 22 that have no magnetic order. Its competing phases and elements may have used any of our builds. Put on one zero, their energies agreed within 0.13 meV per atom in nine of ten, but about one magnetic run in fifty ended in another state."}, "notes": ["The moments are spins alone, and a site's is that within a sphere whose radius is about 0.4 of its atom's shortest bond.", "r²SCAN puts the magnetic metals Cr, Fe and Co too low in energy beside many of their compounds, so one that has been made can seem unstable, most of all where that element is among its competing phases.", "Plain r²SCAN's moments in the antiferromagnetic metals that we tested were about right where the measured ones are large, but 1 to 2 μB too high where those are about 2 μB or less. Plain r²SCAN also gives moments, small or large, to many metals that have no magnetic order."], "caution": "Some of these results are doubtful; see the notes after them.", "structure": {"cell": {"a": 5.808}, "sites": [["V", "4a", 0, 0, 0], ["Co", "4c", 0.25, 0.25, 0.25], ["Rh", "4d", 0.75, 0.75, 0.75], ["Cu", "4b", 0.5, 0.5, 0.5]], "relaxed_in": "r²SCAN", "starting_structure": "a calculated one from the Alexandria database"}, "values": {"magnetic_order": "antiferromagnetic", "kind_of_order_is_decided_in_this_method": true, "net_moment_μB_per_formula_unit": 0.0, "site_moments_μB": {"Co": [1.45, -1.45], "Rh": [0.22, -0.22]}, "list_of_orders": [{"order": "the ground state's order (spins opposed in 2/3 of the Co–Co pairs at 4.11 Å)", "energy_meV_per_magnetic_atom": -22}, {"order": "spins opposed in 3/4 of the Co–V pairs at 2.52 Å, none of the V–V pairs at 4.11 Å and half of the Co–Co pairs at 4.11 Å (0.4 μB on V)", "energy_meV_per_magnetic_atom": -18.7}, {"order": "Co opposed to V (spins opposed in all of the Co–V pairs at 2.52 Å, none of the V–V pairs at 4.11 Å and none of the Co–Co pairs at 4.11 Å) (0.6 μB on V)", "energy_meV_per_magnetic_atom": 0}]}, "ground_state": {"method": "r²SCAN", "program": "dft", "energy_above_hull_meV_per_atom": 92}, "notes_on_the_results": {"notes": ["By their coarse meshes of k-points, the list's energies can be several meV off.", "Spins are opposed in 2/3 of the Co–Co pairs at 4.11 Å and in none at 5.81 Å. The spins form alternating (100) layers, 2.9 Å apart.", "This is the lowest state found from nine collinear starts. The list's distances and energies, per Co, are from rougher runs with fewer k-points, on the structure relaxed from parallel spins. With the two compared states relaxed and with the full k-points, this state lies 30 meV per Co below the state that parallel spins led to. Some spins of a parallel start turned over by themselves, so there is no relaxed parallel state to compare with. The list leaves out further states, from +6.9 up.", "In its magnetic order, a distortion strains the crystal by up to 1.5%, which is averaged out in the structure that is given."]}}